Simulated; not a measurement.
{"step": "CNH2* → CNH* + H*", "face": "ScSi(010)", "about": "Part of a network of reactions for the thermal atomic layer deposition of ScSi on itself. The slab was cut from the crystal at rev-vdW-DF2's lattice (a = 3.975, b = 9.870, c = 3.658 Å), and is 7.6 Å thick, with its lowest 50% of atoms held and Sc and Si outermost. In rev-vdW-DF2 it had the lowest surface energy of 26 endings of 9 low-index faces that aren't polar, each in its smallest cell, at chemical potentials midway between those of the film's equilibria with its two neighbouring solids. In rev-vdW-DF2's tests of this slab with Cl, CO and an adatom, a finer k-mesh than the energies' moved an energy of adsorption by up to 0.01 eV (0.6%), a wider cell (where the site was the same) by 0.007 eV (0.3%), and more held layers by 0.02 eV (1.1%), where the percentages are of those energies' mean size. Its low work function can bring the program's warning of density in the vacuum, but 7.5 Å more vacuum moved the energies of HN(CH₃)₂, CH₃ and Br by at most 0.001 eV (0.1% of their binding).", "method": "Plane-wave PAW DFT in our DFT code. rev-vdW-DF2 made the structures and vibrations, from starts that learned potentials proposed, and r²SCAN+rVV10, optB88-vdW and RPBE are single points on those structures. optB88-vdW is close kin to rev-vdW-DF2, so their agreement shows little, and RPBE has no dispersion, so it binds large fragments too weakly. A star marks what is adsorbed. Each fragment is alone in its cell on a clean face, where a film that grows is crowded and rough. Energies are electronic, with no zero-point energy unless they say so. The slab is Sc32Si32, with its lowest 32 atoms held, in a cell of 1.16 nm² by 25 Å, with a dipole correction. Its k-mesh is 2×2 shifted for structures and 3×3 for energies, which are extrapolated from a Gaussian smearing of 0.2 eV. Each energy had a search for lower electronic states. rev-vdW-DF2's also tested for a magnet, and the other methods have spin only where it found one. Wavenumbers are with the slab held still, so by the reduced mass the stretch of a bond to one of its atoms is too low, by up to about half where that atom is much the lighter. Reactants and products are each at their lowest found, and apart, from runs that aren't among those timed here. Atoms count as bonded within 1.22 times the sum of their covalent radii plus 0.1 Å, and hollows of different stacking aren't told apart.", "search": "The learned potential PET-MAD began 18 scans and 40 guesses with the bonds half made, and refined the lowest, which it also tried at 24 other places. Another learned potential climbed from 32 copies of the lowest tops. DFT tried 4 of the lowest paths, and a lower one may exist. Moves between sites and conformers are taken to be faster than the step. One calculator jumped between all these structures, which is the likely cause of any warning on its trajectory's energy.", "known_errors": ["Against 15 barriers of small molecules on Ru, Rh, Ir and NiAl, derived from measurements (three are those of functionals that match molecular beams, one of them RPBE), the mean absolute error was 0.41 eV (46% of the mean size) in rev-vdW-DF2, 0.50 (55%) in r²SCAN+rVV10, 0.35 (39%) in optB88-vdW and 0.16 (18%) in RPBE. On average rev-vdW-DF2 put the 7 from the gas 0.56 eV (77%) too low, the 5 splittings on the surface 0.29 eV (31%) too low and the 3 recombinations 0.28 eV (22%) too high. In rev-vdW-DF2, 29 differences between them of over 0.2 eV (0.87 on average) were 58% off, and 86% had the right sign. So rev-vdW-DF2 missed our pass mark (0.2 eV and 25%, with differences under 50% off and 85% right in sign). RPBE met it. Trends between faces are barely tested. No measured case had a halogen, a precursor or a large ligand, or was on Mo or a silicide.", "A random 162 steps were searched again on PET-MAD alone, about three times as hard and from another seed. In rev-vdW-DF2 its top was over 0.1 eV lower (about 14% of a typical barrier) in 24, and that much higher in 11. Only 10 of the lower ones were converged saddles that lead to the products, and those were at most 0.5 eV lower.", "As a test of the program alone, VASP made r²SCAN+rVV10 single points on the same structures for 1099 steps of smaller fragments without spin. Its barriers differed from our DFT code's by a mean 0.004 eV (0.6% of their mean size), and by at most 0.03."], "outcome": "The top is a saddle that was converged on DFT's forces, with a negative curvature along its mode. DFT relaxations from its two sides gave the structures before and after it. Those could stop at 0.05 eV/Å, so either may be a shelf and no true minimum.", "top_above_the_reactants_eV": {"rev-vdW-DF2": 0.89, "r²SCAN+rVV10": 0.96, "optB88-vdW": 0.9, "RPBE": 0.87, "range": "0.09 eV, 10% of their mean size (0.07 eV without RPBE)"}, "reaction_energy_eV": {"rev-vdW-DF2": -0.68, "r²SCAN+rVV10": -0.73, "optB88-vdW": -0.78, "RPBE": -0.69, "range": "0.10 eV, 14% of their mean size (0.10 eV without RPBE)", "signs": "agree"}, "rates": {"about": "By transition-state theory, at kT/h over the highest in free energy of the top and the two sides, with no tunnelling, diffusion or count of equivalent paths. Where two fragments meet, a constant is per site, and is to be multiplied by both coverages. The adsorbate's atoms vibrate harmonically on a rigid slab, with imaginary modes and those under 50 cm⁻¹ raised to that, which understates the entropy of what is loosely bound.", "°C": [200, 300, 400], "forward": {"rev-vdW-DF2_zero_point_change_to_the_top_eV": -0.23, "rev-vdW-DF2_prefactor_over_the_top_at_300_°C_per_s": "1.9e+13", "log10_rate_constant_per_s": {"rev-vdW-DF2": [6.1, 7.5, 8.4], "r²SCAN+rVV10": [5.3, 6.8, 7.9], "optB88-vdW": [6.1, 7.4, 8.4], "RPBE": [6.3, 7.6, 8.5], "range": [1.0, 0.8, 0.6], "range_without_RPBE": [0.8, 0.7, 0.5]}}, "backward": {"rev-vdW-DF2_zero_point_change_to_the_top_eV": -0.03, "rev-vdW-DF2_prefactor_over_the_top_at_300_°C_per_s": "1.5e+13", "log10_rate_constant_per_s": {"rev-vdW-DF2": [-3.2, -0.3, 1.7], "r²SCAN+rVV10": [-4.6, -1.5, 0.8], "optB88-vdW": [-4.4, -1.3, 0.9], "RPBE": [-3.2, -0.3, 1.8], "range": [1.4, 1.2, 1.0], "range_without_RPBE": [1.4, 1.2, 0.9]}}}, "in_rev-vdW-DF2": {"apart": {"CNH2*": "C to 2 Sc and 2 Si; N to 1 Sc", "CNH*": "C to 2 Sc and 1 Si; N to 2 Sc", "H*": "H to 2 Sc"}, "along_the_path": {"before": {"eV_against_the_top_on_the_structures_mesh": -0.73, "parting_N2–H3_Å": 1.03, "bonded": "C to 2 Sc and 1 Si; N to 1 Sc"}, "top": {"eV_against_the_top_on_the_structures_mesh": 0.0, "parting_N2–H3_Å": 1.38, "bonded": "C to 2 Sc and 1 Si; N to 1 Sc; H to 1 Sc"}, "after": {"eV_against_the_top_on_the_structures_mesh": -1.14, "parting_N2–H3_Å": 2.66, "bonded": "C to 2 Sc; N to 1 Sc; H to 2 Sc"}}, "at_the_top": {"bonds_to_the_slab_Å": {"C1–Sc(s)": [2.08, 2.48], "C1–Si(s)": [2.27], "N2–Sc(s)": [2.17], "H3–Sc(s)": [2.26]}, "own_bonds_Å": {"C1–N2": 1.34, "N2–H4": 1.02}, "bader_charge_e": -1.34, "bader_charges_e": {"C1": -0.37, "N2": -1.23, "H3": -0.12, "H4": 0.38}, "work_function_eV": {"clean": 2.93, "with_it": 3.03}, "d_band_centre_of_the_bonded_atoms_when_clean_eV": 1.38, "largest_move_of_a_slab_atom_Å": 0.19, "wavenumbers_cm-1": "1338i 127 249 302 356 467 537 777 994 1104 1306 3374", "structure_Å": "C1 0.00 0.00 1.30; N2 0.98 -0.60 1.98; H3 2.19 -0.10 1.54; H4 1.00 -0.60 3.00; Si(s) 1.16 0.94 -0.41; Sc(s) 1.40 -1.69 0.15; Sc(s) -1.47 0.86 0.10"}}, "run_times": ["a search for a fragment's poses with the learned potential PET-MAD (68 atoms): 159 s on 16 vCPUs (AMD EPYC).", "a search for a step's saddles with the learned potential PET-MAD (68 atoms): 426 s on 16 vCPUs (Intel Xeon).", "rev-vdW-DF2 search for a saddle and its ends in our DFT code, with the learned potential PET-MAD choosing the steps, 2 runs (68 atoms): 600 to 1,072 s each on 16 vCPUs (AMD EPYC).", "rev-vdW-DF2 relaxation of a slab in our DFT code (64 atoms): 66 s on 16 vCPUs (Intel Xeon).", "rev-vdW-DF2 single point on a slab in our DFT code, with a search for lower electronic states, 3 runs (64 to 68 atoms): 26 to 646 s each on 16 vCPUs (AMD EPYC, Intel Xeon).", "r²SCAN+rVV10 single point on a slab in our DFT code, with a search for lower electronic states, 2 runs (64 to 68 atoms): 99 to 162 s each on 16 vCPUs (AMD EPYC, Intel Xeon).", "optB88-vdW single point on a slab in our DFT code, with a search for lower electronic states, 2 runs (64 to 68 atoms): 34 to 49 s each on 16 vCPUs (AMD EPYC).", "RPBE single point on a slab in our DFT code, with a search for lower electronic states, 2 runs (64 to 68 atoms): 43 to 48 s each on 16 vCPUs (AMD EPYC, Intel Xeon).", "searches for saddles and their ends with a learned potential, and not DFT (68 atoms): 18 s on one shared H100.", "rev-vdW-DF2 force constants of an adsorbate by finite differences in our DFT code (68 atoms): 356 s on 16 vCPUs (Intel Xeon)."]}